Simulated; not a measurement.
{"formula": "Y2TaRuSi2", "space_group": "P-4m2", "property": "electric field gradients and quadrupole couplings", "method": {"name": "r²SCAN", "program": "dft", "known_error": "In our tests on 74 crystals, none a known magnet or with a U, 83 quadrupole couplings lay typically 10% from the measured ones, but small ones can be far off, and in four salts with nearly degenerate d orbitals Fe's Mössbauer splittings were mostly 1.6 to 3 times too large."}, "notes": ["The gradients are for atoms at rest. Vzz is the tensor's principal value of largest size. A coupling is the size of eQVzz/h, for the isotope's tabulated quadrupole moment Q (Stone, IAEA, INDC(NDS)-0833, 2021).", "Spin–orbit coupling is left out, which can move the gradients at and beside Ta. In our tests it moved some heavy elements' by next to nothing, and Bi's in Bi₂Se₃ by over half.", "The gradients are those of the magnetic state, whose order, uneven filling of the orbitals or slight distortion can give a site a gradient or an asymmetry that the structure's symmetry forbids. Where it makes a site's atoms differ, the largest is given. An NQR line leaves out the hyperfine field of that order, which would split it.", "The remaining notes are on the crystal's structure and ground state.", "r²SCAN can give a metal moments that are too large, or that the real one lacks, and can choose the wrong order."], "caution": "Some of these results are doubtful; see the notes after them.", "structure": {"cell": {"a": 3.953, "c": 7.526}, "sites": [["Y", "2g", 0, 0.5, 0.3477], ["Ta", "1a", 0, 0, 0], ["Ru", "1b", 0.5, 0.5, 0], ["Si", "2g", 0, 0.5, 0.7748]], "relaxed_in": "r²SCAN", "starting_structure": "a calculated one from the Open Quantum Materials Database"}, "values": {"sites": {"Y": {"Vzz_1e21_V_per_m2": -3.12, "asymmetry": 0.08}, "Ta": {"Vzz_1e21_V_per_m2": 4.84, "asymmetry": 0.0, "isotope": "181Ta", "quadrupole_coupling_size_MHz": 371, "highest_NQR_line_MHz": 79.5}, "Ru": {"Vzz_1e21_V_per_m2": 5.88, "asymmetry": 0.0, "Vzz_axis": "along c", "isotope": "101Ru", "quadrupole_coupling_size_MHz": 65.4, "highest_NQR_line_MHz": 19.6}, "Si": {"Vzz_1e21_V_per_m2": 2.01, "asymmetry": 0.79}}}, "ground_state": {"method": "r²SCAN", "program": "dft", "energy_above_hull_meV_per_atom": 75, "magnetic_order": "antiferromagnetic"}, "notes_on_the_results": {"notes": ["By Löwdin's projections, Ru's d orbitals hold 7.36 electrons, and dxy + dx²−y² − (dxz + dyz)/2 − dz² is +0.06, with z along the axis of Vzz. These counts move charge from anions to cations, so they compare only between sites with like neighbours, and to about 0.03 electron. A positive imbalance makes Vzz more positive, but uneven p orbitals, which aren't counted, often outweigh it.", "At Y, Ta and Si, a coarser mesh of k-points may change the gradient by up to a quarter, or by 0.04 × 10²¹ V/m² where it is small."]}, "run_times": {"this_property": ["r²SCAN single point with electric field gradients, 2 runs (12 atoms, spin-polarised): 38 s (768 k-points) and 42 s (392 k-points) on 16 vCPUs (Intel Xeon).", "r²SCAN single point (12 atoms, 392 k-points, spin-polarised): 38 s on 16 vCPUs (Intel Xeon).", "Together these used 31 vCPU-minutes."]}}